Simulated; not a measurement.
{"formula": "Tl3(SeH)4", "space_group": "P-1", "property": "electric field gradients and quadrupole couplings", "method": {"name": "r²SCAN+rVV10", "program": "dft", "known_error": "In our tests on 74 crystals, 83 quadrupole couplings of various elements lay typically 10% from the measured ones, and within 25% four times in five, though small ones can be far off."}, "notes": ["The gradients are for atoms at rest. Vzz is the tensor's principal value of largest size. A coupling is the size of eQVzz/h, for the isotope's tabulated quadrupole moment Q (Stone, IAEA, INDC(NDS)-0833, 2021). A site's number counts its element's sites in the structure's order.", "Spin–orbit coupling is left out, which can move the gradients at and beside Tl. In our tests it moved some heavy elements' by next to nothing, and Bi's in Bi₂Se₃ by over half.", "At Tl1, Tl2, Se1 and Se2, a coarser mesh of k-points may change the gradient by up to a quarter, or by 0.04 × 10²¹ V/m² where it is small.", "We haven't compared a gradient at Tl1 and Tl2 with measurement, so the known error doesn't cover it.", "Our tests had no ²H."], "caution": "Some of these results are doubtful; see the notes after them.", "values": {"sites": {"Tl1": {"Vzz_1e21_V_per_m2": 17.7, "asymmetry": 0.35}, "Tl2": {"Vzz_1e21_V_per_m2": 18.6, "asymmetry": 0.34}, "H1": {"Vzz_1e21_V_per_m2": 1.72, "asymmetry": 0.05, "Vzz_axis": "towards a neighbouring Se", "isotope": "2H", "quadrupole_coupling_size_MHz": 0.119, "highest_NQR_line_MHz": 0.091}, "H2": {"Vzz_1e21_V_per_m2": 1.7, "asymmetry": 0.04, "Vzz_axis": "towards a neighbouring Se", "isotope": "2H", "quadrupole_coupling_size_MHz": 0.118, "highest_NQR_line_MHz": 0.089}, "Se1": {"Vzz_1e21_V_per_m2": -28.7, "asymmetry": 0.85}, "Se2": {"Vzz_1e21_V_per_m2": 35.2, "asymmetry": 0.6}}}, "structure": {"cell": {"a": 4.235, "b": 4.592, "c": 13.159, "alpha": 90.28, "beta": 81.27, "gamma": 84.69}, "sites": [["Tl", "1a", 0, 0, 0], ["Tl", "2i", 0.3431, 0.4901, 0.3562], ["H", "2i", -0.0016, 0.4158, 0.1789], ["H", "2i", 0.2397, 0.0106, 0.5292], ["Se", "2i", 0.1634, 0.0172, 0.6421], ["Se", "2i", 0.3297, 0.4717, 0.1367]], "relaxed_in": "r²SCAN+rVV10", "starting_structure": "a calculated one from the Alexandria database"}, "ground_state": {"method": "r²SCAN+rVV10", "program": "dft", "energy_above_hull_meV_per_atom": 71, "magnetic_order": "none"}, "notes_on_the_results": {"notes": ["Where the asymmetry is near 1, Vzz's sign and axis say little."]}, "run_times": {"this_property": ["r²SCAN+rVV10 single point with electric field gradients, 2 runs (11 atoms): 22 s (360 k-points) and 37 s (832 k-points) on 16 vCPUs (Intel Xeon)."]}}